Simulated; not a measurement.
{"material": "amorphous SiO₂/largely crystalline HfO₂ with an oxide layer of 75% Ca and 25% Zr", "family": "dipole layers between amorphous silica and largely crystalline hafnia", "design": {"dopant": "Ca", "codopant": "Zr", "share": 25}, "added_cations_1e14_per_cm2": {"Ca": 5.44, "Zr": 1.81}, "method": "Learned potentials made this structure. NEP89 quenched the two films, and PET-MAD relaxed them, and then, with every mass set to 25 u, melted the middle of the stack at 5000 K, held it at 3200 K for 4.5 ps, cooled it to 1400 K in 9 ps and then to 100 K, and relaxed it. r²SCAN at 500 eV (PAW, Γ point, dipole correction) then relaxed it for up to 12 steps, towards 0.12 eV/Å. Atoms tagged 0 stayed where the potentials put them, and those tagged 2 moved as one body. The undoped stacks' and crystalline oxides' values were calculated beforehand in the DFT code, with the same PAW files. A threshold shift is the vacuum step of a blank, which is the same stack with a layer of HfO₂, less this stack's.", "check_against_measurements": "This method missed its check: for six elements, differences between mean shifts were 0.32 V off, where 0.25 was allowed and predicting no change gives 0.44. That supports a large change's direction, and not its size. The other quantities are unchecked. No measured shift was compared for Ca. No measured shift was compared for Zr.", "limits": "There is no silicon channel, gate metal or fixed charge, and the layer was put at the interface by hand. The potentials have no explicit long-range electrostatics. PET-MAD's energies favour large dipoles more than r²SCAN's do, so it probably exaggerates differences between layers. The slab's free faces can set its gap. The melt's height is fixed by an assumed volume for each oxide, which the added thickness mostly repeats.", "note": "This is one small glass. Its step scatters from glass to glass by 0.6 to 1.2 V, depending on the layer, so only the mean of many is a prediction. A state's shares are as the DFT code divides it among the atoms, and another division would give other shares.", "zero_of_the_shifts": "The blank only adds HfO₂ to HfO₂, which should shift nothing, yet its vacuum step lies 0.26 ± 0.05 V from that of the stack with no layer, for an unknown cause. So the zero of these shifts is unsure by about that much, and those from the blank were mostly more negative than the measured ones.", "threshold_shift_of_all_cells_V": {"mean": -0.646, "standard_error": 0.07, "cells": 127, "mean_from_the_stack_with_no_layer": -0.382}, "r2SCAN": {"vacuum_step_hafnia_less_silica_eV": -1.76, "slab_gap_eV": 3.521, "highest_filled_state_shares": {"O": 0.94, "Si": 0.03, "Hf": 0.0, "Zr": 0.0, "Ca": 0.02}, "lowest_empty_state_shares": {"O": 0.4, "Si": 0.0, "Hf": 0.6, "Zr": 0.0, "Ca": 0.0}, "threshold_shift_V": -0.146, "largest_force_left_eV_per_angstrom": 0.12, "dopants": {"Ca": {"effective_coordination_number": 5.35, "oxygen_bond_angstrom": 2.338, "share_of_its_oxygens_on_Si": 0.5, "share_of_its_oxygens_on_Hf": 0.62}, "Zr": {"effective_coordination_number": 5.7, "oxygen_bond_angstrom": 2.094, "share_of_its_oxygens_on_Si": 0.18, "share_of_its_oxygens_on_Hf": 0.91}}, "Si_O_Si_bridges": 41, "oxygens_on_one_Si": 14, "O_O_bonds": 0}, "structure_from_the_learned_potentials": {"cell_angstrom": [10.5, 10.5, 29.0], "elements": "O O O O O Si O Si O O O O Si O Si O Si O Si O O O O Si O Si Si Si O Si O O O Si O Si Si O Si Si O O Si O O Si O Si O O O O O O O Si Si O O O O Si O O O O O O Si O O Si O Hf O O O O Hf Hf O O Hf O O Hf O O Hf O Hf O O O O O Hf O Hf O O O O O O O Hf O O O Hf Hf Hf O O Hf O Hf Hf O O O Hf Hf Hf O O O O O O Hf Hf Hf O O Hf O O O O O O Hf O Zr Ca Ca O O O O Zr Ca O Ca O O O O Ca Ca", "tags": "000101110101011001100000000101101110000000101101110011000101111110111101122221211211221121212222121122221221211221121212221111222112111211111212111111111111111111", "positions_angstrom": [[1.98, 3.914, 8.033], [7.871, 2.614, 8.151], [5.545, 5.747, 6.655], [4.868, 7.599, 10.194], [4.013, 0.08, 6.075], [1.094, 10.202, 10.504], [5.72, 3.45, 10.943], [0.711, 6.993, 14.728], [9.98, 6.447, 5.273], [3.595, 5.083, 17.469], [4.756, 4.007, 8.423], [8.076, 1.182, 10.052], [0.583, 4.335, 8.763], [6.684, 9.485, 10.263], [4.137, 6.608, 11.265], [0.914, 9.46, 9.013], [7.845, 2.907, 6.536], [8.563, 5.636, 12.83], [3.578, 1.024, 9.71], [8.814, 4.104, 6.015], [8.344, 1.584, 5.701], [6.611, 7.559, 8.332], [1.002, 4.284, 5.619], [5.262, 9.753, 6.691], [1.362, 9.98, 6.499], [8.335, 0.04, 6.223], [10.143, 5.045, 6.114], [8.705, 3.993, 12.477], [5.351, 8.254, 6.068], [5.2, 6.944, 14.042], [0.758, 9.123, 11.623], [2.798, 0.661, 8.327], [4.784, 2.631, 13.315], [6.624, 0.592, 10.475], [7.3, 3.376, 13.127], [9.176, 7.733, 5.912], [5.084, 4.227, 6.853], [10.095, 8.07, 7.208], [2.203, 3.553, 6.445], [0.196, 9.522, 7.564], [6.27, 3.27, 6.285], [4.989, 9.603, 8.278], [3.866, 4.627, 15.897], [9.394, 0.018, 7.478], [0.474, 1.142, 10.686], [4.435, 3.804, 9.996], [2.123, 1.965, 6.14], [6.041, 2.658, 12.343], [10.045, 3.46, 13.161], [4.408, 5.939, 15.118], [6.756, 10.362, 6.562], [8.835, 9.25, 5.294], [0.824, 4.936, 10.214], [6.427, 1.106, 12.001], [10.26, 2.956, 8.935], [2.582, 0.539, 6.727], [6.294, 7.138, 6.785], [5.215, 1.058, 9.742], [7.734, 7.048, 6.104], [3.825, 5.173, 10.559], [8.664, 3.606, 10.851], [8.322, 6.317, 14.316], [6.816, 6.92, 14.44], [1.314, 6.119, 15.982], [3.296, 2.601, 10.192], [10.331, 5.324, 7.716], [8.468, 5.161, 15.466], [2.807, 7.309, 11.697], [8.768, 2.57, 9.534], [5.172, 3.622, 15.861], [3.7, 4.014, 6.037], [5.767, 8.556, 9.297], [8.685, 4.878, 19.711], [1.759, 7.334, 22.199], [5.257, 0.651, 23.727], [0.009, 0.965, 21.9], [5.256, 3.458, 23.665], [5.192, 4.859, 19.7], [8.76, 2.084, 22.194], [3.971, 1.927, 14.959], [0.176, 2.377, 18.025], [1.757, 0.652, 23.722], [3.503, 3.637, 19.601], [8.779, 7.981, 19.947], [5.261, 8.712, 23.673], [5.26, 7.335, 22.203], [6.812, 5.047, 17.734], [1.797, 10.081, 19.905], [3.51, 10.0, 23.298], [1.727, 7.508, 19.96], [0.011, 10.002, 23.296], [7.284, 0.042, 18.512], [3.509, 0.966, 21.907], [8.76, 5.899, 23.724], [5.254, 5.898, 23.726], [7.013, 8.743, 21.722], [1.772, 1.032, 18.445], [0.009, 6.218, 21.905], [8.795, 1.298, 17.75], [8.982, 10.488, 16.206], [1.758, 5.898, 23.72], [3.509, 6.218, 21.904], [1.755, 3.459, 23.659], [7.008, 6.219, 21.911], [5.285, 2.316, 20.03], [3.502, 3.488, 21.709], [0.006, 4.748, 23.289], [5.205, 7.522, 20.066], [0.009, 8.739, 21.718], [8.74, 2.327, 19.908], [10.458, 3.763, 19.51], [3.505, 4.748, 23.291], [5.258, 2.084, 22.198], [10.217, 10.375, 18.467], [6.71, 7.677, 18.003], [7.01, 10.001, 23.303], [6.912, 2.494, 17.919], [1.758, 2.083, 22.191], [6.905, 8.9, 19.574], [1.762, 8.71, 23.668], [8.758, 3.46, 23.663], [0.004, 3.489, 21.706], [0.083, 9.474, 16.397], [5.218, 6.368, 18.358], [0.153, 8.832, 19.66], [8.784, 2.654, 16.205], [7.007, 3.492, 21.712], [7.009, 0.969, 21.913], [8.761, 8.711, 23.676], [1.494, 0.275, 16.568], [5.212, 10.034, 19.84], [7.007, 4.749, 23.296], [7.06, 3.732, 19.596], [3.495, 8.913, 19.598], [3.524, 7.565, 17.995], [8.764, 0.652, 23.724], [1.685, 6.257, 18.021], [1.756, 2.371, 20.101], [3.444, 2.294, 18.12], [0.03, 5.08, 17.921], [1.9, 4.864, 19.539], [3.518, 8.742, 21.717], [0.262, 7.887, 17.79], [8.76, 7.338, 22.204], [3.521, 10.276, 18.103], [7.17, 3.756, 16.204], [8.702, 6.412, 17.953], [0.176, 3.913, 15.492], [3.033, 0.441, 14.274], [9.515, 7.353, 14.855], [2.824, 10.487, 10.725], [1.282, 8.523, 14.955], [5.268, 0.998, 18.32], [3.523, 9.433, 15.934], [5.133, 6.324, 12.538], [2.715, 9.227, 12.848], [0.877, 6.16, 13.42], [4.495, 8.351, 14.203], [5.06, 0.859, 16.268], [2.718, 3.607, 15.348], [1.112, 3.028, 11.501], [0.676, 6.888, 11.35]]}, "structure_after_r2SCAN": {"cell_angstrom": [10.5, 10.5, 29.0], "elements": "O O O O O Si O Si O O O O Si O Si O Si O Si O O O O Si O Si Si Si O Si O O O Si O Si Si O Si Si O O Si O O Si O Si O O O O O O O Si Si O O O O Si O O O O O O Si O O Si O Hf O O O O Hf Hf O O Hf O O Hf O O Hf O Hf O O O O O Hf O Hf O O O O O O O Hf O O O Hf Hf Hf O O Hf O Hf Hf O O O Hf Hf Hf O O O O O O Hf Hf Hf O O Hf O O O O O O Hf O Zr Ca Ca O O O O Zr Ca O Ca O O O O Ca Ca", "tags": "000101110101011001100000000101101110000000101101110011000101111110111101122221211211221121212222121122221221211221121212221111222112111211111212111111111111111111", "positions_angstrom": [[1.98, 3.914, 8.033], [7.871, 2.614, 8.151], [5.545, 5.747, 6.655], [4.786, 7.563, 10.116], [4.013, 0.08, 6.075], [1.004, 10.257, 10.485], [5.663, 3.434, 10.91], [0.531, 6.808, 14.405], [9.98, 6.447, 5.273], [3.235, 4.856, 17.152], [4.756, 4.007, 8.423], [8.068, 1.07, 9.952], [0.583, 4.335, 8.763], [6.641, 9.415, 10.294], [4.008, 6.574, 11.148], [0.914, 9.46, 9.013], [7.845, 2.907, 6.536], [8.326, 5.55, 12.67], [3.537, 1.004, 9.725], [8.814, 4.104, 6.015], [8.344, 1.584, 5.701], [6.611, 7.559, 8.332], [1.002, 4.284, 5.619], [5.262, 9.753, 6.691], [1.362, 9.98, 6.499], [8.335, 0.04, 6.223], [10.143, 5.045, 6.114], [8.528, 3.912, 12.424], [5.351, 8.254, 6.068], [5.035, 6.897, 13.914], [0.609, 9.171, 11.577], [2.798, 0.661, 8.327], [4.579, 2.41, 13.089], [6.626, 0.529, 10.452], [7.094, 3.346, 13.161], [9.176, 7.733, 5.912], [5.084, 4.227, 6.853], [10.095, 8.07, 7.208], [2.203, 3.553, 6.445], [0.196, 9.522, 7.564], [6.27, 3.27, 6.285], [4.989, 9.603, 8.278], [3.573, 4.495, 15.568], [9.394, 0.018, 7.478], [0.391, 1.2, 10.656], [4.376, 3.778, 9.965], [2.123, 1.965, 6.14], [5.924, 2.571, 12.266], [9.84, 3.372, 13.136], [4.236, 5.87, 14.986], [6.756, 10.362, 6.562], [8.835, 9.25, 5.294], [0.783, 4.933, 10.209], [6.508, 1.084, 11.97], [10.26, 2.956, 8.935], [2.582, 0.539, 6.727], [6.294, 7.138, 6.785], [5.174, 1.004, 9.8], [7.734, 7.048, 6.104], [3.714, 5.132, 10.48], [8.531, 3.49, 10.827], [8.112, 6.236, 14.139], [6.641, 6.891, 14.306], [1.089, 5.895, 15.638], [3.252, 2.578, 10.17], [10.331, 5.324, 7.716], [8.233, 5.07, 15.276], [2.663, 7.276, 11.524], [8.779, 2.488, 9.509], [4.857, 3.475, 15.567], [3.7, 4.014, 6.037], [5.731, 8.527, 9.285], [8.35, 4.627, 19.319], [1.397, 7.081, 21.78], [4.894, 0.398, 23.308], [-0.354, 0.711, 21.481], [4.893, 3.205, 23.246], [4.841, 4.63, 19.298], [8.398, 1.831, 21.775], [3.687, 1.776, 14.724], [-0.158, 2.163, 17.589], [1.394, 0.398, 23.303], [3.154, 3.412, 19.163], [8.414, 7.729, 19.541], [4.898, 8.458, 23.254], [4.898, 7.082, 21.784], [6.488, 4.834, 17.369], [1.428, 9.83, 19.498], [3.148, 9.747, 22.879], [1.365, 7.266, 19.559], [-0.352, 9.749, 22.877], [6.923, -0.187, 18.116], [3.146, 0.712, 21.488], [8.397, 5.646, 23.305], [4.892, 5.644, 23.307], [6.651, 8.49, 21.302], [1.414, 0.794, 18.05], [-0.354, 5.964, 21.485], [8.429, 1.065, 17.338], [8.618, 10.273, 15.798], [1.395, 5.645, 23.301], [3.146, 5.965, 21.485], [1.393, 3.205, 23.24], [6.646, 5.966, 21.492], [4.913, 2.087, 19.614], [3.14, 3.235, 21.29], [-0.356, 4.494, 22.87], [4.867, 7.277, 19.65], [-0.354, 8.485, 21.299], [8.393, 2.083, 19.494], [10.116, 3.516, 19.113], [3.142, 4.495, 22.871], [4.895, 1.83, 21.778], [9.808, 10.147, 18.09], [6.353, 7.475, 17.577], [6.648, 9.748, 22.883], [6.568, 2.281, 17.499], [1.395, 1.83, 21.772], [6.554, 8.658, 19.158], [1.4, 8.456, 23.249], [8.395, 3.206, 23.244], [-0.359, 3.236, 21.287], [-0.312, 9.204, 15.975], [4.884, 6.142, 17.939], [-0.217, 8.605, 19.245], [8.453, 2.464, 15.835], [6.644, 3.239, 21.292], [6.647, 0.716, 21.494], [8.398, 8.457, 23.257], [1.103, -0.011, 16.225], [4.876, 9.79, 19.462], [6.645, 4.496, 22.876], [6.706, 3.512, 19.168], [3.15, 8.692, 19.203], [3.176, 7.368, 17.602], [8.401, 0.399, 23.305], [1.364, 6.045, 17.688], [1.4, 2.124, 19.688], [3.057, 2.096, 17.652], [-0.281, 4.852, 17.547], [1.552, 4.625, 19.184], [3.155, 8.488, 21.298], [-0.088, 7.656, 17.405], [8.398, 7.084, 21.785], [3.182, 10.098, 17.764], [6.887, 3.585, 15.768], [8.37, 6.173, 17.582], [-0.073, 3.653, 15.386], [2.634, 0.39, 14.043], [9.341, 7.253, 14.628], [2.729, 10.498, 10.722], [1.113, 8.319, 14.65], [4.963, 0.767, 17.949], [3.142, 9.258, 15.669], [4.977, 6.257, 12.429], [2.579, 9.151, 12.681], [0.632, 6.061, 13.046], [4.323, 8.298, 14.041], [4.775, 0.629, 15.93], [2.442, 3.518, 14.929], [1.019, 3.098, 11.559], [0.538, 6.977, 11.06]]}, "run_times": ["melt and quench of 2 cells with the learned potential PET-MAD, 64 runs (162 atoms): 1,955 to 5,903 s each on 4 vCPUs (AMD EPYC, Intel Xeon).", "r²SCAN relaxation, 127 runs (162 atoms): 81 to 926 s each on 16 vCPUs (AMD EPYC, Intel Xeon).", "HSE06 single point, 4 runs (162 atoms): 489 to 983 s each on 16 vCPUs (AMD EPYC, Intel Xeon)."]}